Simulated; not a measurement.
{"series": "C in Ge", "what_changes": "the dopant's concentration, and with it the shape of its ordered array", "about": "These values are gathered from the members' own records, and the series may have further members that aren't given here. A pair of members is compared in the methods that have both. The methods disagree on it if two put it in opposite orders, each by more than any stated margin, and it's otherwise too close to tell if one is within that margin. Signs are counted likewise. A percentage is null where the mean size is within the margin. Agreement between methods doesn't show that they're right.", "quantities": [{"quantity": "free electrons for each dopant, with holes negative", "methods_and_checks": ["Plane-wave PAW calculations in VASP 6.6.1 (our patched build) of ordered supercells with the undoped lattice, on r²SCAN's structures (with rVV10 in a layered host), with no spin–orbit coupling. Our own script unfolds their bands onto the host's."], "members": [{"member": "0.463% of the Ge sites (2.0×10²⁰ cm⁻³)", "note": "In r²SCAN, TASK and LAK other states lie between the host's edges, so the cell's own gap is narrower. In r²SCAN and TASK the undoped host has a valley further into the gap than the edge that is followed.", "r²SCAN": 0.0, "TASK": 0.0, "LAK": 0.0}, {"member": "0.781% of the Ge sites (3.4×10²⁰ cm⁻³)", "note": "In r²SCAN, TASK and LAK other states lie between the host's edges, so the cell's own gap is narrower. In r²SCAN and TASK the undoped host has a valley further into the gap than the edge that is followed.", "r²SCAN": 0.0, "TASK": 0.0, "LAK": 0.0}, {"member": "1.56% of the Ge sites (6.8×10²⁰ cm⁻³)", "note": "In HSE06, r²SCAN, TASK and LAK other states lie between the host's edges, so the cell's own gap is narrower. In HSE06, r²SCAN and TASK the undoped host has a valley further into the gap than the edge that is followed.", "HSE06": 0.0, "r²SCAN": 0.0, "TASK": 0.0, "LAK": 0.0}, {"member": "1.85% of the Ge sites (8.1×10²⁰ cm⁻³)", "note": "In HSE06, r²SCAN, TASK and LAK other states lie between the host's edges, so the cell's own gap is narrower. In HSE06, r²SCAN and TASK the undoped host has a valley further into the gap than the edge that is followed.", "HSE06": 0.0, "r²SCAN": 0.0, "TASK": 0.0, "LAK": 0.0}, {"member": "3.12% of the Ge sites (1.4×10²¹ cm⁻³)", "note": "In HSE06, r²SCAN, TASK and LAK other states lie between the host's edges, so the cell's own gap is narrower. In HSE06, r²SCAN and TASK the undoped host has a valley further into the gap than the edge that is followed.", "HSE06": 0.0, "r²SCAN": 0.0, "TASK": 0.0, "LAK": 0.0}], "agreement": {"margin": 0.15, "all methods": {"on_each_member's_sign": {"agree": 0, "disagree": 0, "too_close_to_tell": 5}, "on_each_pair's_order": {"agree": 0, "disagree": 0, "too_close_to_tell": 10}}, "TASK against r²SCAN": {"on_each_member's_sign": {"agree": 0, "disagree": 0, "too_close_to_tell": 5}, "on_each_pair's_order": {"agree": 0, "disagree": 0, "too_close_to_tell": 10}, "mean_difference": 0.0, "mean_absolute_difference_as_percent_of_the_mean_size": null, "mean_absolute_difference_in_changes_between_members_as_percent_of_their_mean_size": null}, "LAK against r²SCAN": {"on_each_member's_sign": {"agree": 0, "disagree": 0, "too_close_to_tell": 5}, "on_each_pair's_order": {"agree": 0, "disagree": 0, "too_close_to_tell": 10}, "mean_difference": 0.0, "mean_absolute_difference_as_percent_of_the_mean_size": null, "mean_absolute_difference_in_changes_between_members_as_percent_of_their_mean_size": null}, "HSE06 against r²SCAN": {"on_each_member's_sign": {"agree": 0, "disagree": 0, "too_close_to_tell": 3}, "on_each_pair's_order": {"agree": 0, "disagree": 0, "too_close_to_tell": 3}, "mean_difference": 0.0, "mean_absolute_difference_as_percent_of_the_mean_size": null, "mean_absolute_difference_in_changes_between_members_as_percent_of_their_mean_size": null}}}, {"quantity": "the gap between the cell's own filled and empty bands, at the undoped lattice, in eV", "methods_and_checks": ["Plane-wave PAW calculations in VASP 6.6.1 (our patched build) of ordered supercells with the undoped lattice, on r²SCAN's structures (with rVV10 in a layered host), with no spin–orbit coupling. Our own script unfolds their bands onto the host's. It's over the k-points that were run, and counts the dopant's own bands. It's negative where they overlap, and isn't given where the carriers are clearly free or a band is partly filled."], "members": [{"member": "0.463% of the Ge sites (2.0×10²⁰ cm⁻³)", "note": "In r²SCAN, TASK and LAK other states lie between the host's edges, so the cell's own gap is narrower. In r²SCAN and TASK the undoped host has a valley further into the gap than the edge that is followed.", "r²SCAN": 0.239, "TASK": 0.531, "LAK": 0.581}, {"member": "0.781% of the Ge sites (3.4×10²⁰ cm⁻³)", "note": "In r²SCAN, TASK and LAK other states lie between the host's edges, so the cell's own gap is narrower. In r²SCAN and TASK the undoped host has a valley further into the gap than the edge that is followed.", "r²SCAN": 0.012, "TASK": 0.273, "LAK": 0.313}, {"member": "1.56% of the Ge sites (6.8×10²⁰ cm⁻³)", "note": "In HSE06, r²SCAN, TASK and LAK other states lie between the host's edges, so the cell's own gap is narrower. In HSE06, r²SCAN and TASK the undoped host has a valley further into the gap than the edge that is followed.", "HSE06": 0.194, "r²SCAN": 0.0, "TASK": 0.16, "LAK": 0.205}, {"member": "1.85% of the Ge sites (8.1×10²⁰ cm⁻³)", "note": "In HSE06, r²SCAN, TASK and LAK other states lie between the host's edges, so the cell's own gap is narrower. In HSE06, r²SCAN and TASK the undoped host has a valley further into the gap than the edge that is followed.", "HSE06": 0.0, "r²SCAN": -0.011, "TASK": 0.0, "LAK": 0.0}, {"member": "3.12% of the Ge sites (1.4×10²¹ cm⁻³)", "note": "In HSE06, r²SCAN, TASK and LAK other states lie between the host's edges, so the cell's own gap is narrower. In HSE06, r²SCAN and TASK the undoped host has a valley further into the gap than the edge that is followed.", "HSE06": 0.193, "r²SCAN": 0.0, "TASK": 0.145, "LAK": 0.233}], "agreement": {"margin": 0.01, "all methods": {"on_each_member's_sign": {"agree": 2, "disagree": 0, "too_close_to_tell": 3}, "on_each_pair's_order": {"agree": 9, "disagree": 1}}, "TASK against r²SCAN": {"on_each_member's_sign": {"agree": 2, "disagree": 0, "too_close_to_tell": 3}, "on_each_pair's_order": {"agree": 9, "disagree": 0, "too_close_to_tell": 1}, "mean_difference": 0.174, "mean_absolute_difference_as_percent_of_the_mean_size": 331.7, "mean_absolute_difference_in_changes_between_members_as_percent_of_their_mean_size": 132.4}, "LAK against r²SCAN": {"on_each_member's_sign": {"agree": 2, "disagree": 0, "too_close_to_tell": 3}, "on_each_pair's_order": {"agree": 9, "disagree": 0, "too_close_to_tell": 1}, "mean_difference": 0.218, "mean_absolute_difference_as_percent_of_the_mean_size": 416.8, "mean_absolute_difference_in_changes_between_members_as_percent_of_their_mean_size": 148.0}, "HSE06 against r²SCAN": {"on_each_member's_sign": {"agree": 0, "disagree": 0, "too_close_to_tell": 3}, "on_each_pair's_order": {"agree": 2, "disagree": 0, "too_close_to_tell": 1}, "mean_difference": 0.133, "mean_absolute_difference_as_percent_of_the_mean_size": null, "mean_absolute_difference_in_changes_between_members_as_percent_of_their_mean_size": null}}}, {"quantity": "the change in the gap between the host's band edges, at the undoped lattice, in eV", "methods_and_checks": ["Plane-wave PAW calculations in VASP 6.6.1 (our patched build) of ordered supercells with the undoped lattice, on r²SCAN's structures (with rVV10 in a layered host), with no spin–orbit coupling. Our own script unfolds their bands onto the host's. None of these functionals has the carriers' dynamical screening, which narrows a real doped crystal's gap, and only the hybrid has part of their exchange. The gap's narrowing by carriers missed our check: for Si in β-Ga₂O₃ and Zn in GaAs, HSE06 gave only about 12% of that inferred from measurements, and the meta-GGAs about 5%. It missed our check on the differences between one host's dopants. The array's shape matters. For 147 dopants in two shapes of cell, scaled to one concentration, r²SCAN's change of gap differed by a median of 0.012 eV (28% of it), and for one in ten by over 0.04 eV, or more than its own size. The edges are the host's own, at Γ and at L, and each is the mean of any states that the dopant splits, at one k-point of the cell. Its own states, a split-off one or another valley may lie further into the gap."], "members": [{"member": "0.463% of the Ge sites (2.0×10²⁰ cm⁻³)", "note": "In r²SCAN, TASK and LAK other states lie between the host's edges, so the cell's own gap is narrower. In r²SCAN and TASK the undoped host has a valley further into the gap than the edge that is followed.", "r²SCAN": -0.025, "TASK": -0.033, "LAK": -0.029}, {"member": "0.781% of the Ge sites (3.4×10²⁰ cm⁻³)", "note": "In r²SCAN, TASK and LAK other states lie between the host's edges, so the cell's own gap is narrower. In r²SCAN and TASK the undoped host has a valley further into the gap than the edge that is followed.", "r²SCAN": -0.048, "TASK": -0.06, "LAK": -0.049}, {"member": "1.56% of the Ge sites (6.8×10²⁰ cm⁻³)", "note": "In HSE06, r²SCAN, TASK and LAK other states lie between the host's edges, so the cell's own gap is narrower. In HSE06, r²SCAN and TASK the undoped host has a valley further into the gap than the edge that is followed.", "HSE06": -0.068, "r²SCAN": -0.069, "TASK": -0.085, "LAK": -0.075}, {"member": "1.85% of the Ge sites (8.1×10²⁰ cm⁻³)", "note": "In HSE06, r²SCAN, TASK and LAK other states lie between the host's edges, so the cell's own gap is narrower. In HSE06, r²SCAN and TASK the undoped host has a valley further into the gap than the edge that is followed.", "HSE06": -0.2, "r²SCAN": -0.211, "TASK": -0.276, "LAK": -0.244}, {"member": "3.12% of the Ge sites (1.4×10²¹ cm⁻³)", "note": "In HSE06, r²SCAN, TASK and LAK other states lie between the host's edges, so the cell's own gap is narrower. In HSE06, r²SCAN and TASK the undoped host has a valley further into the gap than the edge that is followed.", "HSE06": -0.119, "r²SCAN": -0.12, "TASK": -0.151, "LAK": -0.132}], "agreement": {"margin": 0.01, "all methods": {"on_each_member's_sign": {"agree": 5, "disagree": 0}, "on_each_pair's_order": {"agree": 10, "disagree": 0}}, "TASK against r²SCAN": {"on_each_member's_sign": {"agree": 5, "disagree": 0}, "on_each_pair's_order": {"agree": 10, "disagree": 0}, "mean_difference": -0.0264, "mean_absolute_difference_as_percent_of_the_mean_size": 27.9, "mean_absolute_difference_in_changes_between_members_as_percent_of_their_mean_size": 30.0}, "LAK against r²SCAN": {"on_each_member's_sign": {"agree": 5, "disagree": 0}, "on_each_pair's_order": {"agree": 10, "disagree": 0}, "mean_difference": -0.0112, "mean_absolute_difference_as_percent_of_the_mean_size": 11.8, "mean_absolute_difference_in_changes_between_members_as_percent_of_their_mean_size": 16.2}, "HSE06 against r²SCAN": {"on_each_member's_sign": {"agree": 3, "disagree": 0}, "on_each_pair's_order": {"agree": 3, "disagree": 0}, "mean_difference": 0.00433, "mean_absolute_difference_as_percent_of_the_mean_size": 3.2, "mean_absolute_difference_in_changes_between_members_as_percent_of_their_mean_size": 7.0}}}, {"quantity": "the change in the gap once the lattice is free, in eV", "methods_and_checks": ["Plane-wave PAW calculations in VASP 6.6.1 (our patched build) of ordered supercells with the undoped lattice, on r²SCAN's structures (with rVV10 in a layered host), with no spin–orbit coupling. Our own script unfolds their bands onto the host's. None of these functionals has the carriers' dynamical screening, which narrows a real doped crystal's gap, and only the hybrid has part of their exchange. The gap's narrowing by carriers missed our check: for Si in β-Ga₂O₃ and Zn in GaAs, HSE06 gave only about 12% of that inferred from measurements, and the meta-GGAs about 5%. It missed our check on the differences between one host's dopants. The array's shape matters. For 147 dopants in two shapes of cell, scaled to one concentration, r²SCAN's change of gap differed by a median of 0.012 eV (28% of it), and for one in ten by over 0.04 eV, or more than its own size. The edges are the host's own, at Γ and at L, and each is the mean of any states that the dopant splits, at one k-point of the cell. Its own states, a split-off one or another valley may lie further into the gap. To that is added the undoped host's change of gap, in r²SCAN, under the strain that would free the doped cell."], "members": [{"member": "0.463% of the Ge sites (2.0×10²⁰ cm⁻³)", "note": "In r²SCAN, TASK and LAK other states lie between the host's edges, so the cell's own gap is narrower. In r²SCAN and TASK the undoped host has a valley further into the gap than the edge that is followed.", "r²SCAN": -0.007, "TASK": -0.015, "LAK": -0.011}, {"member": "0.781% of the Ge sites (3.4×10²⁰ cm⁻³)", "note": "In r²SCAN, TASK and LAK other states lie between the host's edges, so the cell's own gap is narrower. In r²SCAN and TASK the undoped host has a valley further into the gap than the edge that is followed.", "r²SCAN": -0.018, "TASK": -0.031, "LAK": -0.02}, {"member": "1.56% of the Ge sites (6.8×10²⁰ cm⁻³)", "note": "In HSE06, r²SCAN, TASK and LAK other states lie between the host's edges, so the cell's own gap is narrower. In HSE06, r²SCAN and TASK the undoped host has a valley further into the gap than the edge that is followed.", "HSE06": -0.01, "r²SCAN": -0.011, "TASK": -0.027, "LAK": -0.017}, {"member": "1.85% of the Ge sites (8.1×10²⁰ cm⁻³)", "note": "In HSE06, r²SCAN, TASK and LAK other states lie between the host's edges, so the cell's own gap is narrower. In HSE06, r²SCAN and TASK the undoped host has a valley further into the gap than the edge that is followed.", "HSE06": -0.134, "r²SCAN": -0.145, "TASK": -0.21, "LAK": -0.178}, {"member": "3.12% of the Ge sites (1.4×10²¹ cm⁻³)", "note": "In HSE06, r²SCAN, TASK and LAK other states lie between the host's edges, so the cell's own gap is narrower. In HSE06, r²SCAN and TASK the undoped host has a valley further into the gap than the edge that is followed.", "HSE06": -0.002, "r²SCAN": -0.003, "TASK": -0.033, "LAK": -0.015}], "agreement": {"margin": 0.01, "all methods": {"on_each_member's_sign": {"agree": 2, "disagree": 0, "too_close_to_tell": 3}, "on_each_pair's_order": {"agree": 4, "disagree": 0, "too_close_to_tell": 6}}, "TASK against r²SCAN": {"on_each_member's_sign": {"agree": 3, "disagree": 0, "too_close_to_tell": 2}, "on_each_pair's_order": {"agree": 5, "disagree": 0, "too_close_to_tell": 5}, "mean_difference": -0.0264, "mean_absolute_difference_as_percent_of_the_mean_size": 71.7, "mean_absolute_difference_in_changes_between_members_as_percent_of_their_mean_size": 44.4}, "LAK against r²SCAN": {"on_each_member's_sign": {"agree": 3, "disagree": 0, "too_close_to_tell": 2}, "on_each_pair's_order": {"agree": 4, "disagree": 0, "too_close_to_tell": 6}, "mean_difference": -0.0114, "mean_absolute_difference_as_percent_of_the_mean_size": 31.0, "mean_absolute_difference_in_changes_between_members_as_percent_of_their_mean_size": 23.7}, "HSE06 against r²SCAN": {"on_each_member's_sign": {"agree": 1, "disagree": 0, "too_close_to_tell": 2}, "on_each_pair's_order": {"agree": 2, "disagree": 0, "too_close_to_tell": 1}, "mean_difference": 0.00433, "mean_absolute_difference_as_percent_of_the_mean_size": 8.2, "mean_absolute_difference_in_changes_between_members_as_percent_of_their_mean_size": 7.0}}}, {"quantity": "the lattice's mean linear strain over the dopants' density, in Å³", "methods_and_checks": ["r²SCAN in VASP 6.6.1 (our patched build): the stress of an ordered supercell, relaxed at the undoped lattice, over the host's stiffness. Against measured lattices, for 17 dopants in Si, Ge, diamond, GaAs, GaSb and two oxides, the median error in the strain over the dopants' density was 0.25 Å³, or 9%, with every sign right, which passed our check. In those oxides, Nb's in SrTiO₃ was 1% too large, and Sn's in In₂O₃ 37% too small. It has no layered host."], "members": [{"member": "0.463% of the Ge sites (2.0×10²⁰ cm⁻³)", "note": "In r²SCAN, TASK and LAK other states lie between the host's edges, so the cell's own gap is narrower. In r²SCAN and TASK the undoped host has a valley further into the gap than the edge that is followed.", "r²SCAN": -8.75}, {"member": "0.781% of the Ge sites (3.4×10²⁰ cm⁻³)", "note": "In r²SCAN, TASK and LAK other states lie between the host's edges, so the cell's own gap is narrower. In r²SCAN and TASK the undoped host has a valley further into the gap than the edge that is followed.", "r²SCAN": -8.42}, {"member": "1.56% of the Ge sites (6.8×10²⁰ cm⁻³)", "note": "In HSE06, r²SCAN, TASK and LAK other states lie between the host's edges, so the cell's own gap is narrower. In HSE06, r²SCAN and TASK the undoped host has a valley further into the gap than the edge that is followed.", "r²SCAN": -8.47}, {"member": "1.85% of the Ge sites (8.1×10²⁰ cm⁻³)", "note": "In HSE06, r²SCAN, TASK and LAK other states lie between the host's edges, so the cell's own gap is narrower. In HSE06, r²SCAN and TASK the undoped host has a valley further into the gap than the edge that is followed.", "r²SCAN": -8.04}, {"member": "3.12% of the Ge sites (1.4×10²¹ cm⁻³)", "note": "In HSE06, r²SCAN, TASK and LAK other states lie between the host's edges, so the cell's own gap is narrower. In HSE06, r²SCAN and TASK the undoped host has a valley further into the gap than the edge that is followed.", "r²SCAN": -8.47}]}]}